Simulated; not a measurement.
{"material": "amorphous Sb₃₀Ge₂₆Se₄₄", "family": "selector and phase-change alloys", "design": {"base": "Se", "second": "Sb", "second_percent": 30, "third": "Ge", "third_percent": 26, "fourth": null, "fourth_percent": 0}, "nominal_atomic_percent": {"Ge": 26.0, "Sb": 30.0, "Se": 44.0}, "method": "One cell of this glass, which learned potentials quenched from the melt and DFT then relaxed. One cell's values scatter about the glass's. The melts were cooled under a load, which was chosen to bring six trial glasses near their measured densities. So fast a quench leaves more disorder than a real glass has, and the composition may really crystallise or unmix. VASP then calculated the cells in r²SCAN+rVV10 at one k-point, without spin. A cell counts as relaxed if no force is over 0.15 eV/Å. A learned potential proposes how the ions follow a strain or a field, and directions in which it slides are pinned. That can leave one cell's modulus a fifth too high. The moduli are Voigt's averages, an upper bound. Neighbours are counted within 0.4 Å of the sum of their covalent radii but not across four-membered rings, and their means are over the atoms. The mean bond length averages each kind of bond's median. The formation energy is from the elements' crystals and molecules, whose runs had their own cutoff and k-meshes, with no correction. The electrons' responses are plain r²SCAN's. The spectrum is of independent electrons on a finer mesh, with the empty bands raised by HSE06's shift. Tauc's line is fitted where α is 100,000 to 400,000 per cm. The index is at 1550 nm, from that spectrum alone. The index leaves out the defects' absorption, below the Tauc gap or under 0.25 eV in r²SCAN. A nearly gapless cell's index can be a fifth from the others'.", "check_against_measurements": {"summary": "Against measurements on chalcogenide films and glasses, this method's mean error, and its root-mean-square error in a change, were: density 3% low and 4% (32 cases, and 1 with no value); Young's modulus 14% low and 20% (32 cases); index 7% high and 11% (18 cases); dielectric constant κ 4% high and 24% (8 cases, and 2 with no value); Tauc gap 22% low and 29% (27 cases). Over amorphous materials of all sorts, they were 1% high and 2% for 50 bond lengths, and 1% high and 13% for 53 coordination numbers. Between like materials the Tauc gap did no better than predicting no change. There were too few cases to judge dielectric constant κ. No formation energy or thermal conductivity was compared.", "properties": {"density": {"bar": "met", "least_change_taken_as_resolved": "10%"}, "Young's modulus": {"bar": "missed, with an error in a change of 20%, against a bar of 13% and 44% for predicting no change", "least_change_taken_as_resolved": "22%"}, "refractive index": {"bar": "missed, with an error in a change of 11%, against a bar of 3.5% and 22% for predicting no change", "least_change_taken_as_resolved": "13%"}, "mean bond length": {"bar": "missed, with an error in a change of 2.7% among films, against a bar of 2% and 22% for predicting no change", "least_change_taken_as_resolved": "4%"}, "mean coordination number": {"bar": "missed, with an error in a change of 13% (15% among films), against a bar of 10% and 69% for predicting no change", "least_change_taken_as_resolved": "17%"}}, "failed": {"Tauc gap, between like materials": "an error in a change of 29%, against a bar of 9% and 24% for predicting no change"}}, "atoms_in_the_cell": {"Ge": 26, "Sb": 30, "Se": 44}, "density_g_per_cm3": 5.146, "youngs_modulus_gpa": 25.258, "mean_coordination": 2.92, "mean_bond_length_angstrom": 2.595, "formation_energy_ev_per_atom": -0.092, "bulk_modulus_gpa": 20.57, "shear_modulus_gpa": 9.749, "failures": [], "structure_from_the_learned_potential": {"cubic_cell_side_angstrom": 14.191, "positions_angstrom": {"Ge": [[10.065, 9.474, 7.722], [13.263, 11.153, 12.866], [2.947, 11.814, 7.451], [2.365, 9.897, 12.342], [6.636, 1.064, 13.248], [5.307, 0.915, 6.291], [9.367, 13.721, 1.027], [1.379, 12.976, 10.711], [9.857, 2.815, 13.902], [6.635, 12.038, 8.757], [8.597, 3.37, 4.162], [1.843, 10.705, 3.945], [13.507, 13.692, 4.906], [11.736, 0.967, 8.314], [13.132, 9.963, 6.102], [8.6, 13.278, 7.673], [6.878, 6.663, 2.359], [13.356, 8.786, 9.913], [1.67, 0.134, 4.562], [0.781, 5.579, 9.733], [7.675, 8.825, 8.002], [13.412, 4.108, 1.054], [5.383, 12.161, 11.113], [5.745, 9.846, 2.579], [13.508, 4.828, 6.937], [9.458, 4.022, 1.891]], "Sb": [[9.421, 5.522, 5.626], [8.77, 1.0, 5.527], [13.09, 12.891, 7.466], [3.958, 0.613, 13.615], [13.742, 11.768, 3.054], [12.372, 2.593, 10.352], [0.351, 7.7, 1.556], [7.128, 6.297, 7.256], [7.773, 11.641, 0.413], [9.364, 6.478, 13.589], [1.161, 6.225, 3.979], [5.099, 4.677, 5.666], [4.731, 1.425, 2.89], [1.207, 3.601, 2.91], [12.243, 1.359, 3.38], [9.896, 9.964, 13.551], [3.17, 2.265, 5.221], [4.397, 6.48, 3.463], [7.794, 5.191, 9.849], [5.586, 3.317, 10.087], [6.109, 7.052, 11.313], [4.039, 7.159, 9.285], [0.967, 2.885, 9.649], [3.309, 10.659, 1.672], [2.739, 3.238, 13.102], [9.013, 7.61, 3.694], [10.007, 11.395, 10.996], [10.888, 6.333, 1.868], [13.602, 0.21, 1.031], [11.414, 4.721, 8.621]], "Se": [[10.963, 2.408, 6.55], [7.48, 4.951, 0.701], [7.065, 2.262, 7.207], [1.356, 9.181, 5.68], [1.21, 11.924, 13.5], [7.534, 1.067, 1.295], [10.907, 0.65, 13.722], [13.31, 8.854, 12.417], [4.785, 13.57, 8.095], [9.755, 0.225, 9.437], [12.243, 9.884, 3.847], [0.933, 6.488, 7.538], [10.796, 9.074, 9.99], [0.542, 2.778, 7.099], [2.063, 10.766, 10.018], [8.11, 2.683, 12.259], [7.321, 9.236, 10.319], [6.28, 3.594, 3.489], [14.142, 2.302, 13.725], [10.233, 11.659, 6.765], [1.399, 13.751, 8.026], [12.412, 12.464, 11.08], [12.771, 6.295, 10.424], [7.388, 13.332, 11.977], [2.893, 8.187, 0.997], [1.884, 0.054, 2.161], [6.184, 10.409, 7.044], [4.75, 10.656, 12.837], [10.378, 13.672, 3.228], [2.193, 6.893, 11.104], [11.754, 11.362, 0.494], [0.436, 5.808, 13.995], [5.022, 4.444, 12.362], [11.569, 8.011, 6.648], [12.949, 5.235, 4.674], [3.898, 4.634, 8.577], [6.357, 13.973, 4.479], [6.436, 8.38, 0.76], [10.974, 4.572, 12.708], [5.28, 8.632, 4.601], [3.212, 12.478, 4.91], [3.784, 14.102, 11.112], [7.75, 11.03, 3.03], [3.392, 3.782, 1.425]]}}, "structure_relaxed_by_dft": {"cubic_cell_side_angstrom": 14.276, "positions_angstrom": {"Ge": [[10.261, 9.618, 7.779], [13.329, 11.141, 13.031], [2.997, 11.886, 7.428], [2.304, 9.934, 12.38], [6.645, 1.076, 13.387], [5.378, 1.1, 6.415], [9.371, 13.808, 1.034], [1.345, 13.16, 10.597], [9.863, 2.842, 13.994], [6.67, 12.234, 8.825], [8.625, 3.432, 4.189], [1.853, 10.758, 3.98], [13.567, 13.629, 4.923], [11.862, 0.888, 8.359], [13.308, 9.947, 6.084], [8.684, 13.444, 7.766], [7.036, 6.746, 2.452], [13.641, 8.797, 9.98], [1.622, 0.211, 4.583], [0.744, 5.587, 9.714], [7.903, 8.982, 8.199], [13.508, 3.956, 0.977], [5.474, 12.342, 11.175], [5.758, 9.873, 2.634], [13.512, 4.758, 6.914], [9.562, 4.047, 1.916]], "Sb": [[9.39, 5.626, 5.696], [8.892, 1.057, 5.612], [13.068, 12.82, 7.47], [3.967, 0.576, 13.621], [13.802, 11.702, 3.051], [12.437, 2.579, 10.382], [0.247, 7.624, 1.469], [7.107, 6.541, 7.319], [7.773, 11.725, 0.396], [9.386, 6.5, 13.691], [1.013, 6.152, 3.887], [5.291, 4.608, 5.757], [4.786, 1.388, 3.051], [1.268, 3.501, 2.862], [12.246, 1.18, 3.363], [9.845, 10.03, 13.504], [3.162, 2.428, 5.328], [4.586, 6.473, 3.616], [7.771, 5.555, 9.971], [5.621, 3.634, 10.192], [5.988, 7.412, 11.316], [3.942, 7.439, 9.192], [0.938, 2.873, 9.692], [3.305, 10.628, 1.7], [2.769, 3.237, 13.171], [9.212, 7.726, 3.717], [10.137, 11.542, 11.02], [10.97, 6.387, 1.853], [13.678, 0.057, 1.013], [11.472, 4.714, 8.67]], "Se": [[11.085, 2.365, 6.584], [7.551, 5.016, 0.75], [7.283, 2.213, 7.424], [1.496, 9.214, 5.731], [1.193, 11.879, 13.675], [7.488, 1.007, 1.373], [10.892, 0.687, 13.797], [13.453, 8.851, 12.487], [4.8, 13.668, 8.061], [9.844, 0.298, 9.543], [12.405, 9.724, 3.848], [0.847, 6.428, 7.478], [11.056, 9.28, 10.037], [0.451, 2.702, 7.139], [1.887, 10.84, 10.083], [8.054, 2.75, 12.409], [7.496, 9.459, 10.537], [6.283, 3.591, 3.462], [0.053, 2.13, 13.761], [10.385, 11.798, 6.754], [1.416, 13.785, 8.081], [12.487, 12.607, 11.344], [12.821, 6.287, 10.45], [7.466, 13.499, 12.064], [2.829, 8.138, 1.059], [1.806, 14.257, 2.133], [6.298, 10.484, 7.231], [4.734, 10.717, 12.737], [10.393, 13.594, 3.21], [2.09, 7.045, 11.035], [11.734, 11.211, 0.54], [0.504, 5.676, 14.043], [4.938, 4.717, 12.442], [11.678, 8.036, 6.722], [12.968, 5.055, 4.601], [3.922, 4.877, 8.595], [6.401, 14.143, 4.612], [6.443, 8.403, 0.811], [11.024, 4.544, 12.786], [5.45, 8.671, 4.707], [3.18, 12.578, 4.922], [3.855, 14.267, 11.086], [7.766, 11.114, 2.999], [3.45, 3.767, 1.4]]}}, "run_times": ["melt and quench on a learned NEP in LAMMPS, and an anneal on PET-MAD-S 1.6, 6 runs (100 atoms): 958 to 1,286 s each on 4 vCPUs (AMD EPYC).", "r²SCAN+rVV10 relaxation in VASP, 6 runs (100 atoms): 421 to 1,920 s each on 16 vCPUs (AMD EPYC, Intel Xeon).", "r²SCAN response to a field in VASP, 3 runs (100 atoms): 2,240 to 2,737 s each on 16 vCPUs (AMD EPYC).", "r²SCAN+rVV10 force constants in VASP, 3 runs (100 atoms): 397 to 883 s each on 16 vCPUs (AMD EPYC, Intel Xeon).", "r²SCAN+rVV10 elastic constants in VASP, 6 runs (100 atoms): 606 to 1,322 s each on 16 vCPUs (AMD EPYC, Intel Xeon).", "HSE06 levels in VASP, 4 runs (100 atoms): 214 to 328 s each on 16 vCPUs (AMD EPYC).", "r²SCAN optical spectrum in VASP, 4 runs (100 atoms): 341 to 682 s each on 16 vCPUs (AMD EPYC, Intel Xeon).", "r²SCAN response to a field in VASP, with no result: 152 s on 16 vCPUs (AMD EPYC)."]}